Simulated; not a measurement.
{"formula": "La2TaRh3As4", "space_group": "P-4m2", "property": "orbital make-up of the electronic states", "method": {"name": "r²SCAN, with Löwdin's projections of the states", "program": "our DFT code", "known_error": "In our tests on 61 crystals, our DFT code and VASP agreed within 0.05 eV on a centre and 1 point on a share nine times in ten, but another choice of orbitals often changes a share by 10 to 60% of itself, and typically moves a centre by 0.1 eV, or by 0.3 for an early metal's d and 0.7 for a metal's p."}, "notes": ["Our DFT code projects the states on free atoms' orbitals, made orthogonal by Löwdin's method, and our own script averages over energy, so counts and shares are approximate.", "A shell's centre is the mean energy of the middle 80% of its filled states, over all its element's atoms, and its marks are the means around their 10% and 90% points. Its count includes its share of the bonds, so a formally empty shell has one too.", "Energies are from the Fermi level, and states are counted down to −12 eV, or −17 for La 5d, Ta 5d, As 4s and As 4p. A shell may have gaps between its marks, so its centre is a mean and needn't be a level. Weight in a distant band can pull a mark far out, and the centre too.", "Densities of states are of both spins, and are converged to about 5%, except beside narrow peaks and in dips. Those at the Fermi level are averaged over about 0.1 eV, so beside a steep edge they take in its tail.", "The rest of the states lies in shells that aren't named, such as most elements' outer s, or in no orbital, as between the atoms. Most metals' empty p shells aren't projected on, so their neighbours' counts and shares take in part of that weight.", "The d shell of La is wide enough to take in part of the neighbours' states, so its weight in the filled states and at the Fermi level can be too high.", "The f shell of La is empty in the free atom, so its count is mixed in from other states, and its weight in the filled states and at the Fermi level depends much on the projection.", "These states are calculated without spin–orbit coupling, which would split Ta 5d.", "The remaining notes are on the crystal's structure and ground state.", "The magnetic orders were compared without spin–orbit coupling, which is strong on Ta, and can change which is lowest.", "r²SCAN can give a metal moments that are too large, or that the real one lacks, and can choose the wrong order."], "caution": "The crystal's structure or ground state is in some doubt; see the notes after the results.", "structure": {"cell": {"a": 4.341, "c": 10.224}, "sites": [["La", "2g", 0, 0.5, 0.269], ["Ta", "1a", 0, 0, 0], ["Rh", "1b", 0.5, 0.5, 0], ["Rh", "2g", 0, 0.5, 0.6137], ["As", "1c", 0.5, 0.5, 0.5], ["As", "1d", 0, 0, 0.5], ["As", "2g", 0, 0.5, 0.8605]], "relaxed_in": "r²SCAN", "starting_structure": "a calculated one from the Alexandria database"}, "values": {"filled_shells": {"La 5d": {"electrons_per_atom": 2.1, "centre_eV": -2.87, "lower_mark_eV": null, "upper_mark_eV": -0.6}, "La 4f": {"electrons_per_atom": 0.2, "centre_eV": -1.9, "lower_mark_eV": -5.0, "upper_mark_eV": -0.3}, "Ta 5d": {"electrons_per_atom": 4.0, "centre_eV": -2.45, "lower_mark_eV": -6.5, "upper_mark_eV": -0.3}, "Rh 4d": {"electrons_per_atom": 8.3, "centre_eV": -2.82, "lower_mark_eV": -5.2, "upper_mark_eV": -1.1}, "As 4s": {"electrons_per_atom": 1.5, "centre_eV": -11.91, "lower_mark_eV": -12.7, "upper_mark_eV": -7.6}, "As 4p": {"electrons_per_atom": 3.5, "centre_eV": -4.22, "lower_mark_eV": -6.1, "upper_mark_eV": -1.3}}, "states_at_the_fermi_level_per_eV_per_atom": 0.39, "mean_states_per_eV_per_atom_in_ranges_from_the_fermi_level": {"−1.5 to 0 eV": 0.62, "−0.3 to 0 eV": 0.48, "0 to 0.3 eV": 0.42, "0 to 1.5 eV": 0.49}, "shares_at_the_fermi_level_percent": {"Ta 5d": 30, "Rh 4d": 30, "As 4p": 14, "La 5d": 14, "As 4s": 4, "La 4f": 3, "the rest": 5}, "states_at_the_fermi_level_per_eV_per_atom_of_its_element": {"La 5d": 0.26, "La 4f": 0.056, "Ta 5d": 1.17, "Rh 4d": 0.39, "As 4s": 0.041, "As 4p": 0.14}}, "ground_state": {"method": "r²SCAN", "program": "our DFT code", "energy_above_hull_meV_per_atom": 128, "magnetic_order": "ferromagnetic", "kind_of_order_is_decided_in_this_method": false}, "notes_on_the_results": {"notes": ["Part of La 5d lies far down, among the s bands, which pull its lower mark down to −8.9 eV, so that isn't given as a value.", "Within 1.5 eV of the Fermi level the density of states, per eV and atom and averaged over about 0.1 eV, is highest (0.85) at −1.40 eV. Within 1.5 eV of the Fermi level it is lowest (0.30) at +1.15 eV.", "The remaining notes are on the crystal's structure and ground state.", "The magnetic order is undecided, since the lowest states are too close to rank with confidence."]}, "run_times": {"this_property": ["Our DFT code, r²SCAN single point with density of states (10 atoms, 256 k-points, 1,575-point k-mesh for the density of states, spin-polarised): 62 s on 16 vCPUs (AMD EPYC)."]}}